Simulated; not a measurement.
{"formula": "Y2O2(SO4)", "space_group": "C2/c", "property": "lattice thermal conductivity", "of": {"temperature_K": 300}, "method": {"name": "the phonons' Boltzmann equation with three-phonon, four-phonon and isotope scattering, and wave-like tunnelling between branches, on forces from r²SCAN", "program": "The DFT code, phono3py 4.13 and FourPhonon 1.3, with our own scripts for the force constants", "known_error": "In our test of r²SCAN near 300 K on 44 crystals that are bonded in three dimensions, it lay typically 13% above single crystals' measured values and 50% above polycrystals', and one in ten was off by a factor of 2."}, "notes": ["The crystal is taken as perfectly ordered, and any mixing of its elements on one kind of site, as in a solid solution, would usually lower the conductivity, and greatly if their masses differ widely.", "The conductivity is a mean over directions, for the perfect lattice as it is at 0 K, whether or not that survives to this temperature.", "The force constants were fitted to the forces in 78 randomly displaced supercells, with Born charges found by perturbation theory with r²SCAN.", "The strongest bonds set the cubic forces' share, which says little of a loosely held atom.", "The carriers' medians are weighted by the heat that each mode carries, and that of the free path needn't be the product of the other two. These medians follow whichever modes still carry the heat, so more scattering can raise them.", "Branches are counted from the lowest at each wavevector.", "The phonons' mesh has 462 wavevectors, and a listed mode's share of the heat is that of all its equivalent wavevectors together. The modes nearest Γ also stand for the longer waves that the mesh misses, so their shares, and those of the lowest frequencies, depend on the mesh.", "Tunnelling between branches is in the conductivity, and is left out of the shares of the heat and of the medians.", "An element's sites are numbered in the order in which the structure lists them.", "Wavevectors q are in the reciprocal axes of the conventional cell.", "The remaining notes are on the crystal's structure and ground state.", "The gap in r²SCAN is typically 20 to 30% too narrow, by our tests."], "structure": {"cell": {"a": 13.374, "b": 4.154, "c": 8.022, "beta": 108.01}, "sites": [["Y", "8f", 0.1718, 0.0092, 0.0847], ["S", "4e", 0, 0.4443, 0.25], ["O", "8f", 0.0002, 0.2322, 0.3996], ["O", "8f", 0.095, 0.3557, 0.7986], ["O", "8f", 0.2453, 0.4807, 0.623]], "relaxed_in": "r²SCAN", "starting_structure": "a calculated one from the Open Quantum Materials Database"}, "values": {"conductivity_W_per_m_K": 4.4, "conductivity_by_axis_W_per_m_K": {"a": 3.0, "b": 5.6, "c": 4.8}, "principal_conductivities_W_per_m_K": [2.9, 4.8, 5.6], "isotopically_pure_conductivity_W_per_m_K": 4.4, "conductivity_in_100_nm_grains_W_per_m_K": 3.6, "conductivity_by_axis_within_one_100_nm_grain_W_per_m_K": {"a": 2.5, "b": 4.5, "c": 4.0}, "frequency_below_which_heat_is_carried_in_100_nm_grains_cm-1": {"50%": 104, "90%": 424}, "percent_of_heat_by_the_lowest_three_branches_in_100_nm_grains": 51, "lattice_thermal_diffusivity_mm2_per_s": 1.8, "isochoric_heat_capacity_MJ_per_m3_K": 2.46, "heat_carriers": {"median_free_path_nm": 11, "median_speed_km_per_s": 2.8, "median_lifetime_ps": 3.9, "percent_of_heat_capacity_that_carries_half_the_heat": 2.1}, "frequency_below_which_heat_is_carried_cm-1": {"50%": 91, "90%": 377}, "percent_of_heat_by_frequency_cm-1": {"0 to 50": 24, "50 to 100": 31, "100 to 150": 19, "150 to 200": 9, "200 to 250": 5, "250 to 300": 1, "300 to 350": 1, "350 to 400": 1, "400 to 450": 3, "450 to 500": 2, "over 500": 4}, "percent_of_heat_by_branch": {"1": 17, "2": 21, "3": 20, "4": 5, "5": 4, "6": 3, "7 to 54": 29}, "modes_that_carry_the_most_heat": [{"branch": 3, "at": "q = (0, 1/11, 0)", "equivalent_wavevectors": 2, "frequency_cm-1": 49, "speed_km_per_s": 6.5, "lifetime_ps": 21, "percent_of_heat": 3.4}, {"branch": 2, "at": "q = (0, 1/11, 1/7)", "equivalent_wavevectors": 4, "frequency_cm-1": 35, "speed_km_per_s": 3.7, "lifetime_ps": 29, "percent_of_heat": 2.5}, {"branch": 3, "at": "q = (0, 0, 1/7)", "equivalent_wavevectors": 2, "frequency_cm-1": 41, "speed_km_per_s": 6.5, "lifetime_ps": 17, "percent_of_heat": 2.1}, {"branch": 3, "at": "q = (0, 1/11, 1/7)", "equivalent_wavevectors": 4, "frequency_cm-1": 65, "speed_km_per_s": 6.4, "lifetime_ps": 7.5, "percent_of_heat": 2.0}, {"branch": 3, "at": "q = (1/3, 0, 0)", "equivalent_wavevectors": 2, "frequency_cm-1": 52, "speed_km_per_s": 5.9, "lifetime_ps": 12, "percent_of_heat": 1.9}, {"branch": 2, "at": "q = (0, 1/11, 0)", "equivalent_wavevectors": 2, "frequency_cm-1": 30, "speed_km_per_s": 4.1, "lifetime_ps": 27, "percent_of_heat": 1.8}, {"branch": 2, "at": "q = (0, 0, 1/7)", "equivalent_wavevectors": 2, "frequency_cm-1": 25, "speed_km_per_s": 4.0, "lifetime_ps": 30, "percent_of_heat": 1.4}, {"branch": 1, "at": "q = (1/3, 1/11, 0)", "equivalent_wavevectors": 4, "frequency_cm-1": 34, "speed_km_per_s": 3.0, "lifetime_ps": 21, "percent_of_heat": 1.2}], "heat_capacity_weighted_anharmonic_linewidth_percent_of_frequency": 1.7, "cubic_forces_at_classical_thermal_displacements_percent_of_harmonic": 13, "four_phonon_percent_of_heat_carrying_phonons_scattering": 11, "tunnelling_percent_of_conductivity": 8}, "ground_state": {"method": "r²SCAN", "program": "dft", "energy_above_hull_meV_per_atom": 0, "magnetic_order": "none"}, "notes_on_the_results": {"notes": ["The direction of the lowest principal value lies along the normal to b and c.", "The conductivity would be 14% higher without four-phonon scattering, and 1% lower in the relaxation-time approximation.", "Our own correction for the longest sound waves, which phono3py's mesh samples poorly, gives 10% of the conductivity.", "The grains' walls are taken to scatter every phonon. The conductivity in grains includes 0.36 W/(m K) of tunnelling, which was calculated again with the walls' scattering added to the modes' widths. The values by axis within one grain include tunnelling.", "Tunnelling isn't calculated again for the mean values without four-phonon scattering and with one isotope of each element, but is held at 0.36 W/(m K).", "By the fitted force constants, the lowest optical mode at Γ is 96 cm⁻¹, with 64% of its kinetic energy on Y and 29% on O (12% on O1 and 12% on O2); and the lowest mode of the waves that double the cell, at the zone-boundary point q = (1, 0, 0), is 62 cm⁻¹, moving the atoms mostly along b, with 85% of its kinetic energy on Y and 14% on O (14% on O3). A mode can be low because its atoms are heavy, so these shares needn't show which atom is held most loosely.", "A separate calculation of its harmonic spectrum, by frozen waves, found no imaginary mode at its own wavevectors."]}, "run_times": {"this_property": ["Drawing of randomly displaced supercells: 2 s on 4 vCPUs (Intel Xeon).", "r²SCAN single point, 62 runs: from 8 s (54 atoms, 2×2×2 k-mesh) to 21 s (90 atoms, 6 k-points) on 16 vCPUs, summing to 14 min.", "r²SCAN single point, 20 runs: from 16 s (54 atoms, 6 k-points) to 25 s (72 atoms, 4 k-points) on 4 vCPUs (AMD EPYC), summing to 7.0 min.", "r²SCAN DFPT permittivity and Born charges with their ground state (18 atoms, 60 k-points, further k-points of its own for the field's response): 15 s on 16 vCPUs (AMD EPYC).", "phono3py and FourPhonon, phonon Boltzmann transport with three-phonon scattering and randomly sampled four-phonon processes, after a fit of force constants to given forces (18 atoms, 462 three-phonon q-points): 7.0 min on 16 vCPUs (AMD EPYC).", "Together these used 6.0 vCPU-hours."]}}